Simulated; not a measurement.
{"formula": "CdSbS2Cl", "space_group": "Pnma", "property": "point defect", "of": {"defect": "F on S's site", "site": ["S", "4c", 0.0516, 0.25, 0.6104]}, "method": {"name": "r²SCAN supercell at one k-point, searched from several starting structures in PBEsol, corrected for its size, and set against HSE06's band edges", "program": "VASP 6.6.1, with our DFT code for the band edges and the permittivity, and pydefect 0.10.1 for the correction"}, "notes": ["Charges from +1 to −1 were calculated, in a supercell of 60 atoms whose images lie 9.7 Å apart. There, at one mean-value k-point, away from Γ, VASP relaxed twelve defect structures with PBEsol, and then, with r²SCAN, the best at each charge that the defect held. A relaxation stops, often at its first step in the second functional, once it is predicted to gain under 4 meV more in the first or 8 meV in the second, and that gain is counted. One that runs out of steps may have up to 50 meV left. The size correction (after Kumagai and Oba) uses a static permittivity of 14 to 63 by axis. Of two sites it is on the one that is lowest at a charge of +1, by 0.16 eV in PBEsol. Its other charges were started only there, and on another site its levels may differ.", "The remaining notes are on the crystal's structure and ground state.", "The gap in r²SCAN is typically 20 to 30% too narrow, by our tests."], "caution": "Some of these results are doubtful; see the notes after them.", "structure": {"cell": {"a": 9.689, "b": 3.923, "c": 12.589}, "sites": [["Cd", "4c", -0.0029, 0.25, 0.2321], ["Sb", "4c", 0.316, 0.25, 0.9654], ["S", "4c", 0.0516, 0.25, 0.6104], ["S", "4c", 0.2392, 0.25, 0.3324], ["Cl", "4c", 0.431, 0.25, 0.6084]], "relaxed_in": "r²SCAN", "starting_structure": "a measured one from the Crystallography Open Database"}, "values": {"host_band_gap_eV": 2.41, "stable_charges": [1, -1], "further_charges_may_be_stable": true, "transition_levels": [{"charges": "+1/-1", "above_valence_band_eV": 1.91, "below_conduction_band_eV": 0.5}], "formation_energy_with_fermi_level_at_valence_band_top_eV": {"+1": -0.84, "-1": 2.98}, "formation_energy_with_fermi_level_in_mid_gap_eV": 0.36, "growth_for_these_energies": {"favours_the_defect": "most", "chemical_potentials_from_elements_at_0_K_eV": {"F": -3.31, "S": -0.54}, "in_equilibrium_with": ["elemental Sb", "solid CdCl₂ from the Materials Project", "solid CdS from the Materials Project", "solid SbF₃ from the Materials Project"]}}, "ground_state": {"method": "r²SCAN", "program": "our DFT code", "energy_above_hull_meV_per_atom": 0, "magnetic_order": "none"}, "notes_on_the_results": {"notes": ["Aligned by the mean electrostatic potential, HSE06's valence-band top lies 0.32 eV below r²SCAN's, and its conduction-band bottom 0.15 eV above r²SCAN's, whose gap is 1.94 eV with the supercell's settings. These values leave out spin–orbit coupling, which narrows the ground state's gap by 0.06 eV. Unless it is said below, a deep level stays put while those edges move, so its depth changes by that edge's shift.", "The level (+1/−1) takes more than one electron at once, but there the charge 0 lies 0.03 eV higher with its electron self-trapped (and its self-interaction taken out), so near that a negative U isn't shown.", "At a charge of +1, it has 3 Sb at 2.01 to 3.14 Å, where S had 3 Sb at 2.47 to 2.97 Å and 2 Cd at 2.83 Å (of which 2 Cd are now 3.11 Å away), and lies 0.5 Å off the site. At a charge of −1, it has 1 Sb at 2.21 Å and 2 Cd at 2.34 to 2.45 Å, where S had 3 Sb at 2.47 to 2.97 Å and 2 Cd at 2.83 Å (of which 2 Sb are now 3.37 to 3.79 Å away), and lies 0.9 Å off the site, and one Sb atom has moved 0.8 Å towards the defect's site.", "The following capture's numbers are only for information, and aren't settled, since one of its two states is never stable. At a charge of 0 the defect can capture a hole from the valence-band top, which frees 1.94 eV. The atoms then move, by 5.7 amu^½ Å in mass-weighted distance, and give 0.92 eV to phonons, so the emission peaks at 1.02 eV. Of that relaxation, 0.17 eV is the correction for the cell's size, mostly for the ions' polarisation beyond it. The motion and its forces are only those within the cell. By the forces that set off that motion, the phonons' mean energy is 20 meV, and so the Huang–Rhys factor is 46. That makes the band 0.32 eV wide at half its height in the cold, and 0.53 eV at 300 K. The two states' parabolas cross 0.28 eV up, which is the classical barrier to capture without light. Any error in HSE06's gap passes into these energies. This capture is at the level (+1/0), 1.94 eV above the valence-band top and 0.46 eV below the conduction-band bottom. That isn't among the levels above, since the state at a charge of 0 misses being stable by 0.03 eV where it comes nearest. In that state the electron traps itself. 37% of its orbital is on one Sb, with 27% in all on two S and 12% on another Sb, up to 5.8 Å away. The first Sb's 4 bonds to S, of 2.48 to 3.02 Å, change by between −0.09 and +0.43 Å. The Sb moves 0.30 Å relative to those neighbours. Another bond of 2.75 Å, between one S and one Sb, shortens by 0.25 Å.", "With the Fermi level at the valence-band top, the formation energy is 1.10 eV at a charge of 0. By these runs that charge is never stable.", "Cl₂ and F₂ are taken as no richer than at 1000 K and 1 bar, and all else is at 0 K. With the Fermi level less than 0.84 eV above the valence-band top its energy is below zero, so it would form until it had pushed the Fermi level back.", "Only the nearest neighbours are listed, so longer bonds may be left out. HSE06 often makes so wide a gap too narrow, by a few tenths of an eV or, in the widest, by over 2 eV, so levels may lie further from one edge or both than is given, and one just inside the true gap may be missed. The edges' error also passes into the formation energies of charged states, and of those with a shallow or localised carrier."], "on_the_method": {"known_error": "Twenty donors' levels were 0.15 eV from measured ones on average, but the seven deeper than 0.1 eV were 0.4 off and the worst 1.4; formation energies were 0.5 eV off for Schottky and Frenkel pairs, nearly all in halides, and a like calculation of neutral oxygen vacancies was 0.8 eV off."}}, "run_times": {"this_property": ["Our DFT code, r²SCAN single point, 2 runs (20 atoms): 15 s (20 k-points) and 27 s (84 k-points) on 4 vCPUs (AMD EPYC).", "Our DFT code, HSE06 single point with band energies (20 atoms, 24 k-points, bands at 3 k-points): 2.1 min on 32 vCPUs (AMD EPYC).", "Our DFT code, r²SCAN single point with band energies (20 atoms, 48 k-points, bands at 4 k-points): 20 s on 4 vCPUs (AMD EPYC).", "Our DFT code, r²SCAN DFPT Γ-point phonons, permittivity and Born charges with their ground state (20 atoms, 40 k-points, further k-points of its own for the field's response): 2.2 min on 16 vCPUs (AMD EPYC).", "pydefect, finite-size charge corrections, 19 runs: 2 to 3 s each on 4 vCPUs (AMD EPYC), summing to 46 s.", "Its runs, timed or not, include those on the perfect crystal, and any on an element, but not those behind its hull of competing phases."]}}